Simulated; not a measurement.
{"property": "formation energy and charge levels of a defect in a 2D semiconductor or insulator", "host": "monolayer h-BN (honeycomb)", "formula": "BN", "defect": "In on a site of B beside an adatom of H", "symbol": "In_B–H_ad", "series": ["Atoms on a site of B, beside an adatom of H, in monolayer h-BN, with what is put in changing", "Monolayers with In on the site of a cation beside H as an adatom, with the host changing"], "method": "Plane-wave PAW DFT in our DFT code, on a free-standing monolayer that repeats only in its plane, with no symmetry and no vibrations. r²SCAN+rVV10 made 94 rough relaxations in a cell of 50 sites at one k-point, from different sites, remade bonds, random moves and net spins, and from the lowest neutral shapes among 120 relaxations in the learned potential PET-MAD and in another. r²SCAN+rVV10 relaxed the lowest few at each charge in the main cell of 162 sites at Γ, and HSE06, which has no dispersion here, relaxed the lowest few of those, and each charge's shape at the next. r²SCAN+rVV10 also tried HSE06's lowest. rev-vdW-DF2 relaxed only r²SCAN+rVV10's lowest, or failing that HSE06's. Each of these three functionals has its own lattice, which is held. Forces were brought under 0.025 eV/Å. The charges from −2 to +2 were tried. The screened hybrid is a single point on HSE06's structure. It is r²SCAN with a share of exact exchange that follows the sheet's calculated screening, from 18% at short range to 100% at long range. Spin–orbit coupling is only in the values that name it, which are single points with any moment along the normal. Each listed charge's lowest state in the main cell was tested by our DFT code's search for lower electronic states. A charged cell is corrected to a lone defect by our own form of the dielectric-slab correction (after Komsa and others, Phys. Rev. X 4, 031044), with r²SCAN+rVV10's static polarisabilities and the far atoms' potentials.", "lab_check_and_known_error": "This kind missed its lab check for levels, sites and ionisation energies, and passed it for the type of doping. The levels were measured by tunnelling in Mo and W dichalcogenides on substrates, while these sheets are free, and are themselves uncertain by 0.1 to 0.35 eV. With spin–orbit shifts added, HSE06's one-electron levels missed 21 measured depths by 0.30 eV on average (14% of the gap, against a mark of 10%), mostly by being shallower, and ordered 87% of clearly different pairs rightly. Its charge transition levels missed 12 by 0.29 eV (15%), the screened hybrid's by 0.27 (14%), and both ordered only 55% rightly. HSE06 had the measured type of doping in 24 of 26 cases, and the site, shape or spin in 10 of 14, some of them measured on thicker crystals, and two hosts' ionisation energies missed by 3% on average. Before doubtful measurements were set aside those were 25 of 29, 10 of 15 and, for three hosts, 6%. No formation energy was checked against a measurement. In r²SCAN+rVV10, and mostly in Mo and W dichalcogenides, a cell about twice as large moved formation energies and levels by 0.02 eV on average (under 1% of the mean energy or gap), though a shallow carrier's can move by 0.2. In that functional VASP repeated 49 formation energies to 0.02 eV on average (0.7% of their mean size), and 99 levels to under 0.01 eV (0.3% of the gap). In 59 cases from across this kind, a search with three times the starts found an HSE06 state that was over 0.1 eV lower (4% of a typical gap) at 10 of 195 charges, by up to 0.85 eV, though at none in a Mo or W dichalcogenide.", "definitions": "A defect counts as named while its guests stay near their sites and no other atom leaves its own by most of a bond. Other defects of the same atoms, such as swaps, weren't searched in full. Charge transition levels are thermodynamic, between the lowest shapes and spins found at each charge, and include the weakly screened energy of charging a sheet in vacuum. Of the band gaps, only the screened hybrid's and G₀W₀'s have that energy too, so a level just beyond another method's edge (a negative depth) can be inside a free sheet's gap. The screened hybrid's depths can be a few tenths of an eV too large, as its gap is mostly wider than G₀W₀'s and lacks spin–orbit coupling. A substrate or a dielectric would narrow the gap, and make donors and acceptors shallower. A carrier spreads over the cell if its mean weight on the outer half of the atoms is over 60% of that on all. A charge that is only such a carrier isn't counted, and a method that doesn't hold a charge has no value for its levels. A defect that is positive at mid-gap acts as a donor, and one that is negative as an acceptor, while a neutral one may still be a deep trap. There two charges are given where a level lies within 0.1 eV, and a neutral defect's spread carrier counts as given up. The screening length is 2π times the in-plane polarisability. One-electron levels are Kohn–Sham eigenvalues above that method's valence band, aligned by the far atoms with no charge correction. They're among the ten bands on either side of the last filled one, less those that spread over the cell. Without spin or spin–orbit coupling each holds two electrons. HSE06's solid reservoirs have r²SCAN+rVV10's cells, which are scaled to its own minimum unless they hold layers, chains or molecules. In a limit that is rich in one of the host's elements, the monolayer sets the other's, and no further compound is considered. A method in which the monolayer is unstable against its elements has no such limits. Heights count from the bent sheet, and nearest atoms are in Å from the defect's middle, with z along the normal. Moments are Hirshfeld's. A small v is a vacancy.", "notes": ["The bottom of this sheet's conduction band is a weakly bound state near the vacuum level, so depths from it are less sure.", "In_B–H_ad(+1) is counted, in r²SCAN+rVV10 and the runs that start from it, with a net spin of 2 μB.", "In_B–H_ad(+1) bends or strains the whole cell, so its energy depends on the cell's size.", "In_B–H_ad(-1) bends or strains the whole cell, so its energy depends on the cell's size.", "At the charge +2, r²SCAN+rVV10 didn't hold a further hole at the defect.", "In r²SCAN+rVV10 the level to the charge -2 lies well inside the conduction band, and isn't listed."], "host_values": {"lattice_constants_Å": {"HSE06": [2.495], "r²SCAN+rVV10": [2.499], "rev-vdW-DF2": [2.509]}, "bonds_in_HSE06_Å": {"B–N": [1.44]}, "band_gap_eV": {"HSE06": 5.67, "screened hybrid": 7.72, "r²SCAN+rVV10": 5.21, "rev-vdW-DF2": 4.36, "r²SCAN+rVV10 with spin–orbit coupling": 5.21, "G₀W₀ from r²SCAN, on HSE06's structure": 7.34}, "valence_band_from_the_vacuum_eV": {"HSE06": -6.57, "screened hybrid": -7.85, "r²SCAN+rVV10": -6.04, "rev-vdW-DF2": -5.97, "r²SCAN+rVV10 with spin–orbit coupling": -6.04}, "static_screening_length_in_r²SCAN+rVV10_Å": 8.6, "formation_energy_eV_per_formula_unit": {"HSE06": -2.67, "r²SCAN+rVV10": -2.69, "rev-vdW-DF2": -2.55}}, "formation_energy_when_neutral_eV": {"caution": "Some of these results are doubtful; see the notes after them.", "from solid In (I4/mmm), H₂ gas and α-B": {"HSE06": 5.56, "r²SCAN+rVV10": 5.34, "rev-vdW-DF2": 5.39}, "on the two limits": "They are lower bounds, since a guest's own compounds with the host's elements may form first, which can raise them by several eV.", "B-rich, with In from solid In (I4/mmm) and H from H₂ gas": {"HSE06": 5.56, "r²SCAN+rVV10": 5.34, "rev-vdW-DF2": 5.39}, "N-rich, with In from solid In (I4/mmm) and H from H₂ gas": {"HSE06": 2.9, "r²SCAN+rVV10": 2.65, "rev-vdW-DF2": 2.84}, "notes_on_the_results": {"caution": ["The defect bends or strains the whole cell, so its energies depend on the cell's size, and a substrate would change them."]}}, "energy_to_part_it_into_its_two_neutral_defects_eV": {"HSE06": 3.57, "r²SCAN+rVV10": 3.66, "rev-vdW-DF2": 3.6}, "charge_with_the_Fermi_level_at_mid_gap": {"HSE06": "0", "screened hybrid": "0", "r²SCAN+rVV10": "-1", "rev-vdW-DF2": "-1"}, "charges_stable_within_the_gap": {"HSE06": [0, -1], "screened hybrid": [1, 0, -1]}, "charge_transition_levels": [{"transition": "(+1/0)", "caution": "Some of these results are doubtful; see the notes after them.", "from_the_vacuum_eV": {"HSE06": -6.73, "screened hybrid": -6.95, "r²SCAN+rVV10": -6.55, "r²SCAN+rVV10 with spin–orbit coupling": -6.55}, "above_the_valence_band_eV": {"HSE06": -0.17, "screened hybrid": 0.9, "r²SCAN+rVV10": -0.51, "r²SCAN+rVV10 with spin–orbit coupling": -0.51}, "below_the_conduction_band_eV": {"HSE06": 5.83, "screened hybrid": 6.82, "r²SCAN+rVV10": 5.71, "r²SCAN+rVV10 with spin–orbit coupling": 5.72}, "notes_on_the_results": {"caution": ["At the charge +1, r²SCAN+rVV10 has another shape or spin than HSE06, and rev-vdW-DF2 starts from that."]}}, {"transition": "(0/-1)", "from_the_vacuum_eV": {"HSE06": -3.6, "screened hybrid": -3.59, "r²SCAN+rVV10": -3.59, "rev-vdW-DF2": -3.97, "r²SCAN+rVV10 with spin–orbit coupling": -3.59}, "above_the_valence_band_eV": {"HSE06": 2.97, "screened hybrid": 4.25, "r²SCAN+rVV10": 2.45, "rev-vdW-DF2": 2.0, "r²SCAN+rVV10 with spin–orbit coupling": 2.45}, "below_the_conduction_band_eV": {"HSE06": 2.7, "screened hybrid": 3.47, "r²SCAN+rVV10": 2.76, "rev-vdW-DF2": 2.36, "r²SCAN+rVV10 with spin–orbit coupling": 2.75}}], "agreement_of_the_methods": "HSE06, r²SCAN+rVV10 and rev-vdW-DF2 agree on the sign of the formation energy from the elements, and span 0.22 eV, or 4% of the largest. HSE06, screened hybrid, r²SCAN+rVV10 and rev-vdW-DF2 disagree on its charge at mid-gap. From the vacuum, the 3 functionals' (+1/0) levels span 0.40 eV, or 7% of HSE06's gap. From the vacuum, the 4 functionals' (0/-1) levels span 0.38 eV, or 7% of HSE06's gap.", "states": [{"charge": 1, "method": "HSE06", "net_spin_μB": 0, "structure": "One In lies 1.33 Å along the normal and 0.10 Å sideways from a site of B, with 3 N at 1.97 (×2) and 2.19 Å. One H lies 0.82 Å along the normal and 0.69 Å sideways from a site of B, with 1 N at 1.02 Å. The sheet bends by 0.9 Å across the cell. The In and the H are 2.33 Å apart.", "Bader_charges_e": ["In +1.61", "H +0.42"], "one_electron_levels_in_the_gap_eV": {"HSE06": ["0.80: empty, 65% on In, 27% on N, 7% on B", "4.89: empty, 39% on In, 31% on B, 28% on N", "5.18: empty, 61% on B, 28% on N, 9% on In", "5.32: empty, 51% on B, 29% on N, 16% on H, 5% on In", "5.56: empty, 54% on B, 33% on N, 12% on In", "5.60: empty, 49% on B, 38% on N, 8% on H"], "r²SCAN+rVV10 with spin–orbit coupling": ["0.06: empty", "1.33: empty", "4.31: empty", "4.76: empty", "4.80: empty", "5.01: empty", "5.19: empty"]}, "charge_correction_eV": 0.98, "nearest_atoms": ["In -0.14 0.08 2.01", "H 0.37 -0.21 -0.24", "N 1.09 -0.63 0.35", "N -0.16 1.88 1.20", "N -1.71 -0.80 1.20", "B 2.34 0.17 0.36", "B 1.02 -2.11 0.36", "B 1.06 2.41 0.66", "B -1.56 -2.12 0.66", "N 2.27 1.60 0.47", "N -0.25 -2.76 0.47", "B -1.48 2.39 0.88", "B -2.81 0.09 0.88", "N -2.71 1.56 0.87"], "next_states_found": [{"higher_by_eV": {"HSE06": 0.27}, "net_spin_μB": 2, "structure": "One In lies 1.70 Å along the normal and 0.15 Å sideways from a site of B, with 3 N at 2.09, 2.19 and 2.37 Å. One H lies 0.61 Å along the normal and 0.62 Å sideways from a site of B, with 1 N at 1.01 Å. The sheet bends by 0.6 Å across the cell. The In and the H are 2.42 Å apart."}]}, {"charge": 0, "method": "HSE06", "net_spin_μB": 1, "structure": "One In lies 1.64 Å along the normal and 0.15 Å sideways from a site of B, with 3 N at 2.08 (×2) and 2.42 Å. One H lies 0.61 Å along the normal and 0.56 Å sideways from a site of B, with 1 N at 1.01 Å. The sheet bends by 0.7 Å across the cell. The In and the H are 2.35 Å apart.", "largest_moments_μB": ["In 0.73", "N 0.08", "N 0.08"], "Bader_charges_e": ["In +1.15", "H +0.44"], "one_electron_levels_in_the_gap_eV": {"HSE06": ["0.12: up, filled, 86% on N, 12% on B", "0.45: up, filled, 53% on In, 38% on N, 8% on B", "5.20: up, empty, 53% on In, 24% on N, 22% on B", "0.15: down, filled, 85% on N, 13% on B", "2.44: down, empty, 70% on In, 22% on N, 7% on B", "5.61: down, empty, 37% on B, 35% on N, 26% on In"], "r²SCAN+rVV10 with spin–orbit coupling": ["0.04: filled", "0.18: filled", "0.22: filled", "0.27: filled", "1.73: empty", "4.54: empty", "4.97: empty", "5.09: empty"]}, "nearest_atoms": ["In -0.07 0.04 2.19", "H 0.28 -0.16 -0.13", "N 1.11 -0.64 0.19", "N -1.60 -0.75 1.01", "N -0.15 1.76 1.01", "B 1.04 -2.08 0.24", "B 2.33 0.14 0.25", "B 1.05 2.35 0.55", "B -1.51 -2.08 0.55", "B -1.43 2.33 0.74", "B -2.73 0.08 0.74", "N -0.22 -2.77 0.36", "N 2.29 1.58 0.36", "N -2.69 1.55 0.75"]}, {"charge": -1, "method": "HSE06", "net_spin_μB": 0, "structure": "One In lies 2.01 Å along the normal from a site of B, with 2 N at 2.25 Å. From it, that site's other neighbours are 1 N at 2.84 Å. One H lies 0.36 Å along the normal and 0.50 Å sideways from a site of B, with 1 N at 1.02 Å. The sheet bends by 0.6 Å across the cell. The In and the H are 2.49 Å apart.", "Bader_charges_e": ["In +0.61", "H +0.47"], "one_electron_levels_in_the_gap_eV": {"HSE06": ["0.28 (×2): filled, 85% on N, 12% on B", "0.92: filled, 80% on N, 12% on B", "1.38: filled, 79% on N, 16% on B", "2.13: filled, 68% on In, 24% on N, 7% on B"], "r²SCAN+rVV10 with spin–orbit coupling": ["0.28 (×4): filled", "0.96 (×2): filled", "1.47 (×2): filled", "1.91 (×2): filled"]}, "charge_correction_eV": 0.94, "nearest_atoms": ["In -0.19 0.13 2.49", "H 0.19 -0.13 0.04", "N 1.07 -0.64 0.06", "N -0.19 1.71 0.88", "N -1.59 -0.70 0.93", "B 2.26 0.13 0.15", "B 1.00 -2.05 0.19", "B 0.99 2.32 0.45", "B -1.53 -2.04 0.52", "B -1.44 2.30 0.62", "B -2.73 0.08 0.66", "N 2.25 1.57 0.26", "N -0.25 -2.76 0.34", "N -2.72 1.56 0.65"]}], "lowest_neutral_shapes_of_the_search": [{"method": "r²SCAN+rVV10, roughly, in the small cell", "above_the_lowest_eV": 0.0, "net_spin_μB": 1, "structure": "One In lies 1.63 Å along the normal and 0.19 Å sideways from a site of B, with 3 N at 2.08 (×2) and 2.41 Å. One H lies 0.64 Å along the normal and 0.55 Å sideways from a site of B, with 1 N at 1.01 Å. The sheet bends by 0.5 Å across the cell. The In and the H are 2.37 Å apart."}, {"method": "r²SCAN+rVV10, roughly, in the small cell", "above_the_lowest_eV": 0.55, "net_spin_μB": 1, "structure": "One In lies 2.06 Å along the normal and 0.17 Å sideways from a site of B, with 2 N at 2.34 and 2.37 Å. From it, that site's other neighbours are 1 N at 2.85 Å. One H lies 0.53 Å along the normal and 0.55 Å sideways from a site of B, with 1 N at 1.01 Å. The sheet bends by 0.3 Å across the cell. The In and the H are 2.68 Å apart."}, {"method": "r²SCAN+rVV10, roughly, in the small cell", "above_the_lowest_eV": 1.35, "net_spin_μB": 1, "structure": "One In lies 1.58 Å along the normal and 0.05 Å sideways from a site of B, with 1 H at 1.69 Å and 3 N at 2.06 and 2.13 (×2) Å. One H lies 3.26 Å from the sheet's middle plane, leaning from its nearest atom, with 1 In at 1.69 Å. The sheet bends by 0.6 Å across the cell. The In and the H are 1.70 Å apart."}], "run_times": ["r²SCAN+rVV10 single point in our DFT code (50 atoms): 9 s on 4 vCPUs (AMD EPYC).", "r²SCAN+rVV10 rough relaxations of the search, up to eight in turn, in our DFT code, 18 runs (51 atoms): 25 to 3,684 s each on 4 vCPUs (AMD EPYC, Intel Xeon).", "relaxations with a learned potential, and not DFT (51 atoms): 14 s on one shared H100.", "relaxations with the learned potential PET-MAD, and not DFT (51 atoms): 104 s on 16 vCPUs (Intel Xeon).", "r²SCAN+rVV10 single point in our DFT code, 5 runs (162 to 163 atoms): 28 to 169 s each on 16 vCPUs (AMD EPYC, Intel Xeon).", "r²SCAN+rVV10 relaxation in our DFT code, 8 runs (163 atoms): 121 to 1,560 s each on 16 vCPUs (AMD EPYC, AMD EPYC 9755, Intel Xeon).", "HSE06 single point in our DFT code (162 atoms): 16 s on one H200.", "HSE06 relaxation in our DFT code, 9 runs (163 atoms): 19 to 44 s each on one H100.", "HSE06 search for a lower electronic state in our DFT code, 3 runs (163 atoms): 32 to 45 s each on one H100.", "r²SCAN+rVV10 search for a lower electronic state in our DFT code, 4 runs (163 atoms): 98 to 1,562 s each on 16 vCPUs (AMD EPYC, Intel Xeon).", "screened hybrid single point in our DFT code (162 atoms): 33 s on one H200.", "screened hybrid single point with a search for a lower electronic state in our DFT code, 3 runs (163 atoms): 40 to 81 s each on one H100.", "rev-vdW-DF2 single point in our DFT code (162 atoms): 27 s on 16 vCPUs (AMD EPYC).", "rev-vdW-DF2 relaxation with a search for a lower electronic state in our DFT code, 3 runs (163 atoms): 192 to 371 s each on 16 vCPUs (AMD EPYC, Intel Xeon).", "r²SCAN+rVV10 spin–orbit single point in our DFT code (162 atoms): 14 s on one H200.", "r²SCAN+rVV10 spin–orbit single point with a search for a lower electronic state in our DFT code, 3 runs (163 atoms): 13 to 40 s each on one H100."]}